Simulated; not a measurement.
{"formula": "RaBe3O4", "space_group": "P-62c", "property": "electric field gradients and quadrupole couplings", "method": {"name": "r²SCAN", "program": "dft", "known_error": "In our tests on 74 crystals, 83 quadrupole couplings of various elements lay typically 10% from the measured ones, and within 25% four times in five, though small ones can be far off."}, "notes": ["The gradients are for atoms at rest. Vzz is the tensor's principal value of largest size. A coupling is the size of eQVzz/h, for the isotope's tabulated quadrupole moment Q (Stone, IAEA, INDC(NDS)-0833, 2021). A site's number counts its element's sites in the structure's order.", "We haven't compared a gradient at Ra with measurement, so the known error doesn't cover it.", "The values leave out spin–orbit coupling.", "The remaining notes are on the crystal's structure and ground state.", "Nearly all the compounds of Ra from which the hull is built are copies of like elements' compounds, so a missing competing phase is likelier than usual.", "The gap in r²SCAN is typically 20 to 30% too narrow, by our tests.", "With spin–orbit coupling a gap in r²SCAN is usually too narrow, so it needn't be nearer the real one than the gap without."], "structure": {"cell": {"a": 4.69, "c": 9.409}, "sites": [["Ra", "2c", "1/3", "2/3", 0.25], ["Be", "2a", 0, 0, 0], ["Be", "4f", "1/3", "2/3", 0.5704], ["O", "2d", "2/3", "1/3", 0.25], ["O", "6g", 0.332, 0, 0]], "relaxed_in": "r²SCAN", "starting_structure": "a guess, made by putting other elements into another crystal's structure, with its cell estimated from like compounds, by learned potentials and a fit to DFT's volumes"}, "values": {"sites": {"Ra": {"Vzz_1e21_V_per_m2": -22.0, "asymmetry": 0.0}, "Be1": {"Vzz_1e21_V_per_m2": 1.26, "asymmetry": 0.0, "isotope": "9Be", "quadrupole_coupling_size_MHz": 1.62, "highest_NQR_line_MHz": 0.808}, "Be2": {"Vzz_1e21_V_per_m2": -0.123, "asymmetry": 0.0, "isotope": "9Be", "quadrupole_coupling_size_MHz": 0.157, "highest_NQR_line_MHz": 0.079}, "O1": {"Vzz_1e21_V_per_m2": 5.44, "asymmetry": 0.0, "Vzz_axis": "along c (towards a neighbouring Be)", "isotope": "17O", "quadrupole_coupling_size_MHz": 3.36, "highest_NQR_line_MHz": 1.01}, "O2": {"Vzz_1e21_V_per_m2": -3.49, "asymmetry": 0.33, "Vzz_axis": "at 90° to its shortest bond (to Be)", "isotope": "17O", "quadrupole_coupling_size_MHz": 2.16, "highest_NQR_line_MHz": 0.635}}}, "ground_state": {"method": "r²SCAN", "program": "dft", "energy_above_hull_meV_per_atom": 10, "magnetic_order": "none"}, "notes_on_the_results": {"notes": ["By Löwdin's projections, O1's p orbital along the axis of Vzz holds 1.59 electrons, and the two across it 1.71 each on average; O2's p orbital along the axis of Vzz holds 1.72 electrons, and the two across it 1.64 each on average. These counts move charge from anions to cations, so they compare only between sites with like neighbours, and to about 0.03 electron. In our tests an imbalance of under 0.2 electron followed the gradient poorly."]}, "run_times": {"this_property": ["r²SCAN single point with electric field gradients (16 atoms, 256 k-points): 8 s on 4 vCPUs (AMD EPYC).", "r²SCAN single point (16 atoms, 256 k-points): 10 s on 4 vCPUs (AMD EPYC).", "Together these used 72 vCPU-seconds."]}}